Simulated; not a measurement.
{"formula": "ScV2O6", "space_group": "Cm", "property": "relaxed structure and formation energy", "method": {"name": "r²SCAN+U (U = 1 eV on V)", "program": "dft", "known_error": "On oxides and halides with a U in our tests, it missed measured formation enthalpies by 0.03 eV per atom and volumes by 1% on average. Its competing phases and elements may have used one too. Put on one zero, their energies agreed within 0.13 meV per atom in nine of ten, but about one magnetic run in fifty ended in another state."}, "notes": ["A learned potential took the relaxation's first steps, and DFT finished it. No distortion of lower symmetry was looked for, except any that an order of spins or orbitals brings, so the crystal may be unstable against one.", "The hull is built from a list of measured and predicted phases of these elements, in the same method. Most of those were relaxed by a learned potential and then loosely by DFT, which in a few left the potential's cell as it was.", "The energies of the metals with a U, and of O₂, F₂ and Cl₂, each have a shift that is fitted to measured formation enthalpies.", "A label such as V1 counts that element's sites, in the structure's order.", "The formation energy is relative to hcp Sc (ferromagnetic in r²SCAN, unlike the real metal; the moments lower that metal by about 40 meV per Sc atom), V's fitted energy and O₂'s fitted energy.", "Its gap is called direct or indirect in the zone of the magnetic cell, which is twice as large as the crystal's primitive cell and folds its bands.", "In our tests on six oxides and oxyhalides of Ti or V with one d electron, the gap in r²SCAN with a U was 0.1 to 0.7 eV too narrow in three, but about 0.8 too wide in the three whose measured gaps are only 0.1 to 0.2 eV.", "r²SCAN+U can choose the wrong magnetic order, or give one to a crystal that really has none.", "A U can give moments to a compound with one d electron that really has none, as it does the metal SrVO₃, and VO₂, whose ions really pair."], "caution": "Some of these results are doubtful; see the notes after them.", "structure": {"cell": {"a": 9.473, "b": 3.617, "c": 6.552, "beta": 115.88}, "sites": [["Sc", "2a", 0, 0, 0], ["V", "2a", 0.1463, 0, 0.6026], ["V", "2a", 0.7835, 0, 0.3406], ["O", "2a", 0.2289, 0, 0.3635], ["O", "2a", 0.304, 0, 0.8501], ["O", "2a", 0.6087, 0, 0.0609], ["O", "2a", 0.6545, 0, 0.5391], ["O", "2a", 0.9271, 0, 0.2522], ["O", "2a", 0.9847, 0, 0.6646]], "relaxed_in": "r²SCAN+U (U = 1 eV on V)", "before_relaxation": {"source": "a calculated one from the Alexandria database", "space_group": "Cm", "cell": {"a": 9.637, "b": 3.696, "c": 6.608, "beta": 116.23}, "sites": [["Sc", "2a", 0, 0, 0], ["V", "2a", 0.1411, 0, 0.5931], ["V", "2a", 0.7802, 0, 0.3387], ["O", "2a", 0.2234, 0, 0.3541], ["O", "2a", 0.3009, 0, 0.8437], ["O", "2a", 0.6041, 0, 0.0565], ["O", "2a", 0.6525, 0, 0.5323], ["O", "2a", 0.9258, 0, 0.2485], ["O", "2a", 0.9818, 0, 0.6624]]}}, "values": {"formation_energy_eV_per_atom": -2.812, "energy_above_hull_meV_per_atom": 54, "band_gap_eV": 0.99, "gap_is_direct": true, "least_direct_gap_eV": 0.99, "density_g_per_cm3": 3.99, "volume_Å3_per_atom": 11.22, "magnetic_order": "antiferromagnetic", "kind_of_order_is_decided_in_this_method": true, "net_moment_μB_per_formula_unit": 0.0, "dimensions_of_bonding": 3, "is_polar": true, "nearest_neighbours_Å": {"V–O": 1.66, "Sc–O": 2.03}, "neighbours": {"Sc": "7 O (4 at 2.03 to 2.14 and 3 at 2.42 to 2.47 Å)", "V1": "6 O (5 at 1.66 to 2.03 and 1 at 2.33 Å) [VO₆ octahedron, uneven bonds, angles 74 to 106°]", "V2": "6 O (4 at 1.70 to 1.91 and 2 at 2.14 to 2.15 Å) [VO₆ octahedron, uneven bonds, angles 73 to 108°]", "O1": "3 V (2 at 1.91 and 1 at 2.03 Å) and 1 Sc at 2.42 Å", "O2": "1 V at 1.66 Å and 2 Sc at 2.47 Å", "O3": "1 V at 1.86 Å and 2 Sc at 2.03 Å", "O4": "3 V (2 at 1.86 and 1 at 2.14 Å, the nearest two 152° apart)", "O5 and O6": "2 V (1 at 1.70 to 1.75 and 1 at 2.15 to 2.33 Å) and 1 Sc at 2.05 to 2.14 Å"}, "shortest_distances_of_other_pairs_Å": {"V–V": 3.1, "Sc–V": 3.2, "Sc–Sc": 3.62}, "lowest_mixture_of_other_formulas": [{"formula": "ScVO4", "space_group": "I4_1/amd", "share_of_atoms": 0.667, "formation_energy_eV_per_atom": -3.066, "structure_is_from": "the Materials Project"}, {"formula": "VO2", "space_group": "P2_1/c", "share_of_atoms": 0.333, "formation_energy_eV_per_atom": -2.465, "structure_is_from": "our own calculations"}], "energy_above_that_mixture_meV_per_atom": 54}, "notes_on_the_results": {"notes": ["Through its 7 O, Sc shares edges with 2 Sc and 3 V, and corners with 5 V. Through its 6 O, V1 shares edges with 1 Sc and 3 V, and corners with 3 Sc and 2 V (V–O–V 152°). Through its 6 O, V2 shares edges with 2 Sc and 3 V, and corners with 2 Sc and 2 V (V–O–V 143°).", "Another structure of this formula, one from Alexandria in space group Cm too, lies 2 meV per atom above the crystal, which counts as a tie, and its volume is about 19% larger.", "Occupations of the d shells' natural orbitals, out of 1 for each spin, with U = 1 eV on V: V1, majority 0.38, 0.36, 0.31, 0.30, 0.27 and minority 0.37, 0.36, 0.30, 0.28, 0.24; V2, majority 0.96, 0.35, 0.29, 0.26, 0.23 and minority 0.31, 0.27, 0.21, 0.19, 0.11.", "The electrons with a U may settle in several states, and this is the lowest that a search found in this cell."]}, "run_times": {"relaxation_and_ground_state": ["The learned potential PET-OMat, first guess at the structure, which DFT may not use (9 atoms): 10 s on 4 vCPUs (Intel Xeon).", "r²SCAN+U single point, 11 runs: from 9 s (9 atoms, 100 k-points, spin-polarised) to 18 s (9 atoms, 216 k-points, spin-polarised, light settings) on 4 vCPUs (AMD EPYC), summing to 2.5 min.", "r²SCAN+U single point, 11 runs (spin-polarised): from 9 s (9 atoms, 480 k-points) to 46 s (36 atoms, 60 k-points, light settings) on 16 vCPUs (AMD EPYC), summing to 3.4 min.", "r²SCAN+U search for the lowest filling of the orbitals, 2 runs (spin-polarised, light settings): 11 s (18 atoms, 12 k-points) and 18 s (9 atoms, 30 k-points) on 4 vCPUs (AMD EPYC).", "r²SCAN+U relaxation, 2 runs (spin-polarised): 21 s (18 atoms, 48 k-points, 7 steps) and 30 s (9 atoms, 192 k-points, 8 steps) on 16 vCPUs.", "r²SCAN+U single point with band energies, 3 runs (18 atoms, 200 k-points, spin-polarised): from 22 s (bands at 30 k-points) to 46 s (bands at 191 k-points) on 16 vCPUs (AMD EPYC), summing to 95 s.", "Together these used 1.8 vCPU-hours."]}}